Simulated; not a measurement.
{"formula": "InAlO3", "space_group": "P6_3/mmc", "property": "band gap under pressure", "method": {"name": "r²SCAN, from cells of slightly less and more volume with the shape and atoms relaxed, at 0 K", "program": "dft", "known_error": "In our tests of r²SCAN on nine mostly stiff crystals without moments, the gap's dE/d ln V was on average 1.0 eV from the measured one and its dE/dP 7 meV per GPa, though a soft crystal's error per GPa can be many times that."}, "notes": ["The remaining notes are on the crystal's structure and ground state.", "The gap in r²SCAN is typically 20 to 30% too narrow, by our tests."], "caution": "The crystal's structure or ground state is in some doubt; see the notes after the results.", "values": {"gap_slope_with_pressure_meV_per_GPa": 36.5, "gap_slope_with_log_volume_eV": -7.59, "least_direct_gap_slope_with_log_volume_eV": -8.2, "hydrostatic_bulk_modulus_GPa": 208}, "structure": {"cell": {"a": 3.251, "c": 11.871}, "sites": [["In", "2a", 0, 0, 0], ["Al", "2c", "1/3", "2/3", 0.25], ["O", "2b", 0, 0, 0.25], ["O", "4f", "1/3", "2/3", 0.0917]], "relaxed_in": "r²SCAN", "starting_structure": "a calculated one from the Materials Project"}, "ground_state": {"method": "r²SCAN", "program": "dft", "energy_above_hull_meV_per_atom": 32, "band_gap_eV": 3.04, "magnetic_order": "none"}, "notes_on_the_results": {"notes": ["With 2% less and more volume (steps of 0.02 in ln V), and the shape and atoms relaxed, the pressure changes by +4.33 and −3.98 GPa, which is a bulk modulus of 208 GPa. Each 1% of volume changes a by 0.34% and c by 0.32%.", "The r²SCAN gap changes by +153 meV when squeezed and by −151 meV when stretched, so dE/d ln V is −7.59 eV and dE/dP is 36.5 meV per GPa.", "The least direct gap changes by +165 meV when squeezed and by −163 meV when stretched, so its dE/d ln V is −8.20 eV and its dE/dP is 39.5 meV per GPa.", "The remaining notes are on the crystal's structure and ground state.", "Learned potentials relaxed some other structures of this formula and put them higher, and DFT didn't calculate them, so one may still be lower."]}, "run_times": {"this_property": ["r²SCAN relaxation in a fixed cell, 5 runs (10 atoms, 576 k-points): from 4 s (1 step) to 8 s (2 steps) on 16 vCPUs (AMD EPYC), summing to 32 s.", "r²SCAN single point with band energies, 3 runs (10 atoms, 98 k-points, bands at 45 k-points): 5 to 6 s each on 4 vCPUs (AMD EPYC), summing to 16 s.", "Together these used 9.6 vCPU-minutes."]}}